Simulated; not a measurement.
{"formula": "CsKAsP2", "space_group": "Fmmm", "property": "electric field gradients and quadrupole couplings", "method": {"name": "r²SCAN+rVV10", "program": "dft", "known_error": "In our tests on 74 crystals, 83 quadrupole couplings of various elements lay typically 10% from the measured ones, and within 25% four times in five, though small ones can be far off."}, "notes": ["The gradients are for atoms at rest. Vzz is the tensor's principal value of largest size. A coupling is the size of eQVzz/h, for the isotope's tabulated quadrupole moment Q (Stone, IAEA, INDC(NDS)-0833, 2021)."], "caution": "Some of these results are doubtful; see the notes after them.", "structure": {"cell": {"a": 9.805, "b": 9.778, "c": 13.019}, "sites": [["Cs", "8h", 0, 0.2064, 0], ["K", "8f", 0.25, 0.25, 0.25], ["As", "8i", 0, 0, 0.3244], ["P", "16n", 0.197, 0, 0.4177]], "relaxed_in": "r²SCAN+rVV10", "starting_structure": "a calculated one from the Open Quantum Materials Database"}, "values": {"sites": {"Cs": {"Vzz_1e21_V_per_m2": 6.01, "asymmetry": 0.66, "isotope": "133Cs", "quadrupole_coupling_size_MHz": 0.498, "highest_NQR_line_MHz": 0.102}, "K": {"Vzz_1e21_V_per_m2": 1.51, "asymmetry": 0.51, "isotope": "39K", "quadrupole_coupling_size_MHz": 2.2, "highest_NQR_line_MHz": 1.15}, "As": {"Vzz_1e21_V_per_m2": -17.8, "asymmetry": 0.69, "Vzz_axis": "along b", "isotope": "75As", "quadrupole_coupling_size_MHz": 134, "highest_NQR_line_MHz": 71.8}, "P": {"Vzz_1e21_V_per_m2": 6.8, "asymmetry": 0.97}}}, "ground_state": {"method": "r²SCAN+rVV10", "program": "dft", "energy_above_hull_meV_per_atom": 6, "magnetic_order": "none"}, "notes_on_the_results": {"notes": ["By Löwdin's projections, As's p orbital along the axis of Vzz holds 1.45 electrons, and the two across it 1.06 each on average. These counts move charge from anions to cations, so they compare only between sites with like neighbours, and to about 0.03 electron. In our tests such counts followed large changes of a gradient, but not always those of about 10%.", "Where the asymmetry is near 1, Vzz's sign and axis say little.", "The remaining notes are on the crystal's structure and ground state.", "At its size, the gap in r²SCAN+rVV10 is typically 20 to 40% too narrow, by our tests, and can be under half the real one."]}, "run_times": {"this_property": ["r²SCAN+rVV10 single point with electric field gradients (10 atoms, 128 k-points): 29 s on 4 vCPUs (Intel Xeon).", "r²SCAN+rVV10 single point (10 atoms, 128 k-points): 43 s on 4 vCPUs (Intel Xeon).", "Together these used 4.8 vCPU-minutes."]}}